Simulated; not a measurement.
{"series": "Guests put into the same voids of amorphous Ta₃₆Si₁₄N₅₀", "what_changes": "the guest", "about": "These values are gathered from the members' own records, and the series may have further members that aren't given here. A pair of members is compared in the methods that have both. The methods disagree on it if two put it in opposite orders, each by more than any stated margin, and it's otherwise too close to tell if one is within that margin. Signs are counted likewise. A percentage is null where the mean size is within the margin. Agreement between methods doesn't show that they're right.", "quantities": [{"quantity": "the mean solution energy of an extra atom that was put into a void, against its element, in eV", "methods_and_checks": ["Plane-wave PAW DFT, on paths that a learned potential proposed, in cells of 100 to 120 atoms that learned potentials quenched. The other methods are single points on them, and PBEsol's and RPBE's are scaled to their own volumes. This missed its check. It rests on three loose measurements of Cu's activation energy, with a mark of 25% on average. The last probably includes the energy of solution, and our mean top over the element is 58% under it. We found no value that we could use for amorphous Ta–N, Ta–Si–N, Ti–Si–N, W–N or a carbide. In 32 scored cases in metallic glasses the same barrier was on average 53% off, and too low in all. So these single hops' barriers and rates shouldn't be taken for those of long-range diffusion. No solution energy was checked. Sites differ, so in nitrides and carbides a case's mean solution energy has a standard error of about 0.24 eV (34% of its typical size), and its mean barrier one of 0.23 eV (18%). In other hosts those are 0.16 eV (26%) and 0.18 eV (16%)."], "members": [{"member": "Li", "note": "Its record has doubts on 5 of 6 places.", "r²SCAN": -1.11, "PBEsol": -1.23, "RPBE": -0.94}, {"member": "Be", "note": "Its record has doubts on 3 of 6 places.", "r²SCAN": -0.55, "PBEsol": -0.66}, {"member": "B", "note": "Its record has doubts on 2 of 6 places.", "r²SCAN": 0.03, "PBEsol": -0.15, "RPBE": 0.1}, {"member": "Na", "note": "Its record has doubts on 3 of 6 places.", "PBEsol": -0.2, "RPBE": 0.18}, {"member": "Mg", "note": "Its record has doubts on 4 of 6 places.", "r²SCAN": -0.8, "PBEsol": -0.96}, {"member": "Al", "note": "Its record has doubts on 3 of 6 places.", "r²SCAN": -0.39}, {"member": "Si", "note": "Its record has doubts on 3 of 6 places.", "r²SCAN": 0.74, "PBEsol": 0.24, "RPBE": 0.81}, {"member": "P", "note": "Its record has doubts on 2 of 6 places.", "r²SCAN": 0.46, "PBEsol": 0.11, "RPBE": 0.57}, {"member": "K", "note": "Its record has doubts on 3 of 6 places.", "r²SCAN": 1.31, "PBEsol": 0.98, "RPBE": 1.72}, {"member": "Ti", "note": "Its record has doubts on 3 of 6 places.", "r²SCAN": -1.75, "PBEsol": -2.05, "RPBE": -1.47}, {"member": "V", "note": "Its record has doubts on 3 of 6 places.", "r²SCAN": -0.68, "PBEsol": -0.74, "RPBE": -0.32}, {"member": "Cr"}, {"member": "Mn"}, {"member": "Fe"}, {"member": "Co"}, {"member": "Ni"}, {"member": "Cu", "note": "Its record has doubts on 4 of 6 places.", "PBEsol": 0.55, "RPBE": 0.88}, {"member": "Zn", "note": "Its record has doubts on 4 of 6 places.", "r²SCAN": 0.83, "PBEsol": 0.63, "RPBE": 1.01}, {"member": "Ga", "note": "Its record has doubts on 3 of 6 places.", "r²SCAN": 0.93, "PBEsol": 0.53, "RPBE": 1.08}, {"member": "Ge", "note": "Its record has doubts on 3 of 6 places.", "r²SCAN": 1.28, "PBEsol": 0.7, "RPBE": 1.34}, {"member": "Y", "note": "Its record has doubts on 4 of 6 places.", "r²SCAN": -1.99, "RPBE": -1.63}, {"member": "Zr", "note": "Its record has doubts on 2 of 6 places.", "r²SCAN": -2.26, "PBEsol": -2.49, "RPBE": -1.93}, {"member": "Nb", "note": "Its record has doubts on 4 of 6 places.", "r²SCAN": -0.61, "PBEsol": -1.03, "RPBE": -0.4}, {"member": "Mo", "note": "Its record has doubts on 3 of 6 places.", "r²SCAN": 0.71, "PBEsol": 0.27, "RPBE": 0.77}, {"member": "Ru", "note": "Its record has doubts on 2 of 6 places.", "r²SCAN": 0.47, "PBEsol": 0.33, "RPBE": 0.58}, {"member": "Rh"}, {"member": "Pd"}, {"member": "Ag", "note": "Its record has doubts on 4 of 6 places.", "r²SCAN": 1.6, "PBEsol": 1.32, "RPBE": 1.72}, {"member": "In", "note": "Its record has doubts on 6 of 6 places.", "r²SCAN": 1.72, "PBEsol": 1.3, "RPBE": 1.96}, {"member": "Sn", "note": "Its record has doubts on 5 of 6 places.", "r²SCAN": 2.01, "PBEsol": 1.41, "RPBE": 2.03}, {"member": "Sb", "note": "Its record has doubts on 3 of 6 places.", "PBEsol": 1.6, "RPBE": 2.3}, {"member": "La", "note": "Its record has doubts on 3 of 6 places.", "r²SCAN": -1.4, "PBEsol": -1.99, "RPBE": -1.18}, {"member": "Hf", "note": "Its record has doubts on 2 of 6 places.", "r²SCAN": -2.09, "PBEsol": -2.28, "RPBE": -1.66}, {"member": "Ta", "note": "Its record has doubts on 3 of 6 places.", "PBEsol": -1.02, "RPBE": -0.32}, {"member": "W", "note": "In 1 of 6 places it took a host atom's site. Its record has doubts on 4 of 6 places.", "PBEsol": 0.77, "RPBE": 1.41}, {"member": "Re", "note": "Its record has doubts on 4 of 6 places.", "r²SCAN": 1.14, "PBEsol": 0.87, "RPBE": 1.18}, {"member": "Ir"}, {"member": "Pt"}, {"member": "Au"}, {"member": "Bi", "note": "In 1 of 6 places it took a host atom's site. Its record has doubts on 5 of 6 places.", "r²SCAN": 2.65, "PBEsol": 1.83, "RPBE": 2.61}]}, {"quantity": "the mean barrier of the lowest single hop that was found from where it came to rest, in eV", "methods_and_checks": ["Plane-wave PAW DFT, on paths that a learned potential proposed, in cells of 100 to 120 atoms that learned potentials quenched. The other methods are single points on them, and PBEsol's and RPBE's are scaled to their own volumes. This missed its check. It rests on three loose measurements of Cu's activation energy, with a mark of 25% on average. The last probably includes the energy of solution, and our mean top over the element is 58% under it. We found no value that we could use for amorphous Ta–N, Ta–Si–N, Ti–Si–N, W–N or a carbide. In 32 scored cases in metallic glasses the same barrier was on average 53% off, and too low in all. So these single hops' barriers and rates shouldn't be taken for those of long-range diffusion. No solution energy was checked. Sites differ, so in nitrides and carbides a case's mean solution energy has a standard error of about 0.24 eV (34% of its typical size), and its mean barrier one of 0.23 eV (18%). In other hosts those are 0.16 eV (26%) and 0.18 eV (16%)."], "members": [{"member": "Li", "note": "Its record has doubts on 5 of 6 places.", "r²SCAN": 1.56, "PBEsol": 1.49, "RPBE": 1.41}, {"member": "Be", "note": "Its record has doubts on 3 of 6 places.", "r²SCAN": 0.92, "PBEsol": 0.75, "RPBE": 0.83}, {"member": "B", "note": "Its record has doubts on 2 of 6 places.", "r²SCAN": 1.4, "PBEsol": 1.36, "RPBE": 1.36}, {"member": "Na", "note": "Its record has doubts on 3 of 6 places.", "r²SCAN": 2.07, "PBEsol": 1.92, "RPBE": 1.85}, {"member": "Mg", "note": "Its record has doubts on 4 of 6 places.", "r²SCAN": 2.03, "PBEsol": 1.8, "RPBE": 1.83}, {"member": "Al", "note": "Its record has doubts on 3 of 6 places.", "r²SCAN": 1.44, "PBEsol": 1.29, "RPBE": 1.28}, {"member": "Si", "note": "Its record has doubts on 3 of 6 places.", "r²SCAN": 1.2, "PBEsol": 1.16, "RPBE": 1.06}, {"member": "P", "note": "Its record has doubts on 2 of 6 places.", "r²SCAN": 1.23, "PBEsol": 1.12, "RPBE": 1.08}, {"member": "K", "note": "Its record has doubts on 3 of 6 places.", "PBEsol": 2.27, "RPBE": 2.09}, {"member": "Ti", "note": "Its record has doubts on 3 of 6 places.", "r²SCAN": 1.88, "PBEsol": 1.82, "RPBE": 1.71}, {"member": "V", "note": "Its record has doubts on 3 of 6 places.", "r²SCAN": 1.27, "PBEsol": 1.24, "RPBE": 1.17}, {"member": "Cr"}, {"member": "Mn"}, {"member": "Fe"}, {"member": "Co"}, {"member": "Ni"}, {"member": "Cu", "note": "Its record has doubts on 4 of 6 places.", "r²SCAN": 1.03, "PBEsol": 0.95, "RPBE": 0.89}, {"member": "Zn", "note": "Its record has doubts on 4 of 6 places.", "r²SCAN": 1.26, "PBEsol": 1.14, "RPBE": 1.09}, {"member": "Ga", "note": "Its record has doubts on 3 of 6 places.", "r²SCAN": 1.3, "PBEsol": 1.31, "RPBE": 1.15}, {"member": "Ge", "note": "Its record has doubts on 3 of 6 places.", "r²SCAN": 1.32, "PBEsol": 1.33, "RPBE": 1.19}, {"member": "Y", "note": "Its record has doubts on 4 of 6 places.", "r²SCAN": 2.66, "PBEsol": 2.58, "RPBE": 2.38}, {"member": "Zr", "note": "Its record has doubts on 2 of 6 places.", "PBEsol": 2.26, "RPBE": 2.09}, {"member": "Nb", "note": "Its record has doubts on 4 of 6 places.", "PBEsol": 1.88, "RPBE": 1.84}, {"member": "Mo", "note": "Its record has doubts on 3 of 6 places.", "r²SCAN": 1.54, "PBEsol": 1.47, "RPBE": 1.42}, {"member": "Ru", "note": "Its record has doubts on 2 of 6 places.", "r²SCAN": 1.38, "PBEsol": 1.29, "RPBE": 1.29}, {"member": "Rh", "note": "Its record has doubts on 4 of 6 places.", "r²SCAN": 1.38, "PBEsol": 1.3, "RPBE": 1.26}, {"member": "Pd", "note": "Its record has doubts on 3 of 6 places.", "PBEsol": 1.42, "RPBE": 1.32}, {"member": "Ag", "note": "Its record has doubts on 4 of 6 places.", "r²SCAN": 1.63, "PBEsol": 1.63}, {"member": "In", "note": "Its record has doubts on 6 of 6 places.", "r²SCAN": 1.92, "PBEsol": 1.9, "RPBE": 1.63}, {"member": "Sn", "note": "Its record has doubts on 5 of 6 places.", "r²SCAN": 2.42, "PBEsol": 2.25, "RPBE": 2.11}, {"member": "Sb", "note": "Its record has doubts on 3 of 6 places.", "PBEsol": 1.7, "RPBE": 1.68}, {"member": "La", "note": "5 of 6 places gave a value. Its record has doubts on 3 of 6 places.", "r²SCAN": 3.43, "PBEsol": 3.25, "RPBE": 3.06}, {"member": "Hf", "note": "Its record has doubts on 2 of 6 places.", "PBEsol": 2.73, "RPBE": 2.55}, {"member": "Ta", "note": "Its record has doubts on 3 of 6 places.", "r²SCAN": 2.43, "PBEsol": 2.32, "RPBE": 2.22}, {"member": "W", "note": "In 1 of 6 places it took a host atom's site. Its record has doubts on 4 of 6 places.", "RPBE": 1.79}, {"member": "Re", "note": "Its record has doubts on 4 of 6 places.", "r²SCAN": 1.7, "PBEsol": 1.56, "RPBE": 1.57}, {"member": "Ir", "note": "Its record has doubts on 2 of 6 places.", "r²SCAN": 1.69, "PBEsol": 1.63, "RPBE": 1.6}, {"member": "Pt", "note": "Its record has doubts on 3 of 6 places.", "r²SCAN": 1.25, "PBEsol": 1.16, "RPBE": 1.03}, {"member": "Au", "note": "Its record has doubts on 5 of 6 places.", "r²SCAN": 1.37, "PBEsol": 1.24, "RPBE": 1.22}, {"member": "Bi", "note": "In 1 of 6 places it took a host atom's site. Its record has doubts on 5 of 6 places.", "r²SCAN": 2.3, "PBEsol": 2.11, "RPBE": 2.07}]}, {"quantity": "the mean energy at that hop's top, against the guest's element, in eV", "methods_and_checks": ["Plane-wave PAW DFT, on paths that a learned potential proposed, in cells of 100 to 120 atoms that learned potentials quenched. The other methods are single points on them, and PBEsol's and RPBE's are scaled to their own volumes. This missed its check. It rests on three loose measurements of Cu's activation energy, with a mark of 25% on average. The last probably includes the energy of solution, and our mean top over the element is 58% under it. We found no value that we could use for amorphous Ta–N, Ta–Si–N, Ti–Si–N, W–N or a carbide. In 32 scored cases in metallic glasses the same barrier was on average 53% off, and too low in all. So these single hops' barriers and rates shouldn't be taken for those of long-range diffusion. No solution energy was checked. Sites differ, so in nitrides and carbides a case's mean solution energy has a standard error of about 0.24 eV (34% of its typical size), and its mean barrier one of 0.23 eV (18%). In other hosts those are 0.16 eV (26%) and 0.18 eV (16%)."]}]}